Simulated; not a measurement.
{"formula": "Cu3CrS4", "space_group": "P-43m", "property": "lattice thermal conductivity", "of": {"temperature_K": 300}, "method": {"name": "the phonons' Boltzmann equation with three-phonon, four-phonon and isotope scattering but none by electrons or spins, and wave-like tunnelling between branches, on forces from r²SCAN", "program": "The DFT code, phono3py 4.13 and FourPhonon 1.3, with our own scripts for the force constants", "known_error": "In our test on six metals, against the lattice's part in published calculations that have the electrons' scattering, three came within 15% and three were about 2 to 4 times too high, and four carbides and nitrides that we checked for their high values were 4 to 9 times too high."}, "notes": ["The crystal is taken as perfectly ordered, and any mixing of its elements on one kind of site, as in a solid solution, would usually lower the conductivity, and greatly if their masses differ widely.", "The conductivity is a mean over directions, for the perfect lattice as it is at 0 K, whether or not that survives to this temperature.", "The force constants were fitted to the forces in 78 randomly displaced supercells, without the long-range forces of Born charges, which need a gap.", "The forces are those of the ferromagnetic state that was calculated, at 0 K. Heat that the spins carry is left out, and so is their scattering of phonons. That scattering would lower the lattice's part, above all where the spins are disordered.", "In r²SCAN the crystal has no gap, or one of under 0.1 eV. Heat that electrons carry, which is most of a good metal's, is left out, and so is their scattering of phonons. In our test, InAs, InSb and black phosphorus, whose calculated gaps are under 0.1 eV, came within 13% of their measured conductivities. Cu, TiC and θ-TaN came within 15% of the lattice's part in published calculations that have that scattering, but W was 4 times as high. Al was about 2 to 3.5 times as high as published even without it. TiN, HfN, TaC and NbC, which were checked for their high values, were 4 to 9 times as high as published lattice parts.", "The strongest bonds set the cubic forces' share, which says little of a loosely held atom.", "The carriers' medians are weighted by the heat that each mode carries, and that of the free path needn't be the product of the other two. These medians follow whichever modes still carry the heat, so more scattering can raise them.", "Branches are counted from the lowest at each wavevector.", "The phonons' mesh has 1,331 wavevectors, and a listed mode's share of the heat is that of all its equivalent wavevectors together. The modes nearest Γ also stand for the longer waves that the mesh misses, so their shares, and those of the lowest frequencies, depend on the mesh. The four-phonon rates are sampled at random, so the lifetime and share of a mode that is scattered mostly that way can be far off.", "Tunnelling between branches is in the conductivity, and is left out of the shares of the heat and of the medians.", "The grains' walls are taken to scatter every phonon.", "The heat capacity and the diffusivity too are the vibrations' alone.", "The supercells' electrons are smeared by 0.2 eV, which weakens any anomaly that comes from the Fermi surface.", "Wavevectors q are in the reciprocal axes of the conventional cell.", "The remaining notes are on the crystal's structure and ground state.", "Without a U, r²SCAN can turn an insulating sulfide or selenide with moments into a metal, as r²SCAN did GaV₄S₈ in our tests, though most such metals had no gap in HSE06 either.", "r²SCAN can give a metal moments that are too large, or that the real one lacks, and can choose the wrong order."], "caution": "Some of these results are doubtful; see the notes after them.", "values": {"conductivity_W_per_m_K": 8.9, "isotopically_pure_conductivity_W_per_m_K": 9.0, "conductivity_in_100_nm_grains_W_per_m_K": 3.5, "frequency_below_which_heat_is_carried_in_100_nm_grains_cm-1": {"50%": 51, "90%": 85}, "percent_of_heat_by_the_lowest_three_branches_in_100_nm_grains": 87, "lattice_thermal_diffusivity_mm2_per_s": 4.7, "isochoric_heat_capacity_MJ_per_m3_K": 1.9, "heat_carriers": {"median_free_path_nm": 110, "median_speed_km_per_s": 2.1, "median_lifetime_ps": 49, "percent_of_heat_capacity_that_carries_half_the_heat": 0.48}, "frequency_below_which_heat_is_carried_cm-1": {"50%": 33, "90%": 65}, "percent_of_heat_by_frequency_cm-1": {"0 to 20": 30, "20 to 30": 14, "30 to 40": 14, "40 to 50": 14, "50 to 60": 14, "60 to 70": 6, "70 to 80": 4, "over 80": 5}, "percent_of_heat_by_branch": {"1": 37, "2": 35, "3": 22, "4": 2, "5": 1, "6": 1, "7 to 24": 2}, "modes_that_carry_the_most_heat": [{"branch": 2, "at": "q = (1/11, 0, 0)", "equivalent_wavevectors": 6, "frequency_cm-1": 12, "speed_km_per_s": 2.1, "lifetime_ps": 1000, "percent_of_heat": 11.2}, {"branch": 1, "at": "q = (1/11, 0, 0)", "equivalent_wavevectors": 6, "frequency_cm-1": 12, "speed_km_per_s": 2.1, "lifetime_ps": 1000, "percent_of_heat": 11.2}, {"branch": 1, "at": "q = (1/11, 1/11, 0)", "equivalent_wavevectors": 12, "frequency_cm-1": 17, "speed_km_per_s": 2.2, "lifetime_ps": 360, "percent_of_heat": 7.3}, {"branch": 3, "at": "q = (1/11, 0, 0)", "equivalent_wavevectors": 6, "frequency_cm-1": 26, "speed_km_per_s": 4.5, "lifetime_ps": 98, "percent_of_heat": 4.9}, {"branch": 2, "at": "q = (1/11, 1/11, 0)", "equivalent_wavevectors": 12, "frequency_cm-1": 22, "speed_km_per_s": 2.6, "lifetime_ps": 130, "percent_of_heat": 3.9}, {"branch": 3, "at": "q = (1/11, 1/11, 0)", "equivalent_wavevectors": 12, "frequency_cm-1": 33, "speed_km_per_s": 4.0, "lifetime_ps": 50, "percent_of_heat": 3.4}, {"branch": 3, "at": "q = (2/11, 1/11, 0)", "equivalent_wavevectors": 24, "frequency_cm-1": 53, "speed_km_per_s": 3.7, "lifetime_ps": 28, "percent_of_heat": 2.6}, {"branch": 3, "at": "q = (2/11, 1/11, 1/11)", "equivalent_wavevectors": 24, "frequency_cm-1": 56, "speed_km_per_s": 3.5, "lifetime_ps": 31, "percent_of_heat": 2.5}], "heat_capacity_weighted_anharmonic_linewidth_percent_of_frequency": 1.6, "cubic_forces_at_classical_thermal_displacements_percent_of_harmonic": 21, "four_phonon_percent_of_heat_carrying_phonons_scattering": 17, "tunnelling_percent_of_conductivity": 1}, "structure": {"cell": {"a": 5.382}, "sites": [["Cu", "3c", 0, 0.5, 0.5], ["Cr", "1b", 0.5, 0.5, 0.5], ["S", "4e", 0.2655, 0.2655, 0.2655]], "relaxed_in": "r²SCAN", "starting_structure": "a calculated one, made by putting other elements into a structure from the Materials Project or the Crystallography Open Database and relaxing it with the learned potential PET-OMat"}, "ground_state": {"method": "r²SCAN", "program": "dft", "energy_above_hull_meV_per_atom": 46, "magnetic_order": "ferromagnetic"}, "notes_on_the_results": {"notes": ["Its phonons live so long that scattering by electrons, which is left out, may well dominate. So the conductivity may be several times too high, and fall too fast with temperature.", "The conductivity would be 22% higher without four-phonon scattering, and 1% lower in the relaxation-time approximation.", "Our own correction for the longest sound waves, which phono3py's mesh samples poorly, gives 17% of the conductivity.", "By the fitted force constants, the lowest optical mode at Γ is 85 cm⁻¹, with 85% of its kinetic energy on Cu and 15% on S; and the lowest mode of the waves that double the cell, at M, is 45 cm⁻¹, with 75% of its kinetic energy on Cu and 25% on S. A mode can be low because its atoms are heavy, so these shares needn't show which atom is held most loosely.", "A separate calculation of its harmonic spectrum, by frozen waves, found no imaginary mode at its own wavevectors."]}, "run_times": {"this_property": ["Drawing of randomly displaced supercells: 1 s on 4 vCPUs (Intel Xeon).", "r²SCAN single point, 82 runs (spin-polarised): from 20 s (24 atoms, 48 k-points) to 1.9 min (40 atoms, 60 k-points) on 16 vCPUs, summing to 70 min.", "phono3py and FourPhonon, phonon Boltzmann transport with three-phonon scattering and randomly sampled four-phonon processes, after a fit of force constants to given forces (8 atoms, 1,331 three-phonon q-points): 56 s on 16 vCPUs (AMD EPYC).", "Together these used 19 vCPU-hours."]}}